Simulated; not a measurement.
{"formula": "ZrMnGe", "space_group": "Pnma", "property": "orbital make-up of the electronic states", "method": {"name": "r²SCAN, with Löwdin's projections of the states", "program": "our DFT code", "known_error": "In our tests on 61 crystals, our DFT code and VASP agreed within 0.05 eV on a centre and 1 point on a share nine times in ten, but another choice of orbitals often changes a share by 10 to 60% of itself, and typically moves a centre by 0.1 eV, or by 0.3 for an early metal's d and 0.7 for a metal's p."}, "notes": ["Our DFT code projects the states on free atoms' orbitals, made orthogonal by Löwdin's method, and our own script averages over energy, so counts and shares are approximate.", "A shell's centre is the mean energy of the middle 80% of its filled states, over all its element's atoms, and its marks are the means around their 10% and 90% points. Its count includes its share of the bonds, so a formally empty shell has one too.", "Energies are from the Fermi level, and states are counted down to −12 eV, or −17 for Zr 4d, Ge 4s and Ge 4p. A shell may have gaps between its marks, so its centre is a mean and needn't be a level. Weight in a distant band can pull a mark far out, and the centre too.", "Densities of states are of both spins, and are converged to about 5%, except beside narrow peaks and in dips. Those at the Fermi level are averaged over about 0.1 eV, so beside a steep edge they take in its tail.", "The rest of the states lies in shells that aren't named, such as most elements' outer s, or in no orbital, as between the atoms. Most metals' empty p shells aren't projected on, so their neighbours' counts and shares take in part of that weight.", "The remaining notes are on the crystal's structure and ground state.", "A real form can lie above another if it is made at high pressure or temperature. DFT can also misrank two forms, as r²SCAN puts rutile above anatase, and hcp Co above bcc.", "r²SCAN can give a metal moments that are too large, or that the real one lacks, and can choose the wrong order.", "r²SCAN's large moments on Mn made several metals' volumes over 5% too large in our tests."], "caution": "The crystal's structure or ground state is in some doubt; see the notes after the results.", "structure": {"cell": {"a": 6.646, "b": 3.912, "c": 7.876}, "sites": [["Zr", "4c", 0.0257, 0.25, 0.1756], ["Mn", "4c", 0.1447, 0.25, 0.5606], ["Ge", "4c", 0.268, 0.25, 0.8712]], "relaxed_in": "r²SCAN", "starting_structure": "a calculated one from the Materials Project"}, "values": {"filled_shells": {"Zr 4d": {"electrons_per_atom": 3.2, "centre_eV": -2.14, "lower_mark_eV": -6.0, "upper_mark_eV": -0.5}, "Mn 3d": {"electrons_per_atom": 5.6, "centre_eV": -2.99, "lower_mark_eV": -4.3, "upper_mark_eV": -1.1}, "Ge 4s": {"electrons_per_atom": 1.4, "centre_eV": -9.46, "lower_mark_eV": -10.3, "upper_mark_eV": -6.5}, "Ge 4p": {"electrons_per_atom": 3.3, "centre_eV": -3.29, "lower_mark_eV": -5.2, "upper_mark_eV": -1.4}}, "states_at_the_fermi_level_per_eV_per_atom": 0.26, "mean_states_per_eV_per_atom_in_ranges_from_the_fermi_level": {"−1.5 to 0 eV": 0.58, "−0.3 to 0 eV": 0.45, "0 to 0.3 eV": 0.26, "0 to 1.5 eV": 0.68}, "shares_at_the_fermi_level_percent": {"Zr 4d": 50, "Mn 3d": 35, "Ge 4p": 6, "the rest": 7}, "states_at_the_fermi_level_per_eV_per_atom_of_its_element": {"Zr 4d": 0.39, "Mn 3d": 0.28, "Ge 4s": 0.003, "Ge 4p": 0.05}}, "ground_state": {"method": "r²SCAN", "program": "our DFT code", "energy_above_hull_meV_per_atom": 6, "magnetic_order": "antiferromagnetic"}, "notes_on_the_results": {"notes": ["Within 1.5 eV of the Fermi level the density of states, per eV and atom and averaged over about 0.1 eV, is highest (1.02) at +0.80 eV. It stays above half of that from +0.33 to +1.03 eV. Within 1.5 eV of the Fermi level it is lowest (0.21) at +0.10 eV.", "The remaining notes are on the crystal's structure and ground state.", "The crystal lies 6 meV per atom above another structure of this formula, one built by analogy with a form of HfMnGe, in space group P-62m.", "Against the structure on which the magnetic orders were first compared, the lowest one's relaxation strains the crystal by up to 1.9% and shifts atoms by up to 0.09 Å."]}, "run_times": {"this_property": ["Our DFT code, r²SCAN single point with density of states (12 atoms, 270 k-points, 1,530-point k-mesh for the density of states, spin-polarised): 2.0 min on 16 vCPUs (AMD EPYC)."]}}